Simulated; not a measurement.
{"formula": "Pu2RuPb", "space_group": "P4/mmm", "property": "Mössbauer parameters", "of": {"nucleus": "99Ru"}, "method": {"name": "r²SCAN", "program": "dft", "known_error": "In our tests its isomer shifts missed 11 measured ones by 0.06 mm/s on average, of a range of 1.9."}, "notes": ["The parameters are for atoms at rest. Velocities are for the γ ray of 89.4 keV. The coupling is eQVzz, for the excited level's tabulated quadrupole moment Q of +231 mb (Stone, IAEA, INDC(NDS)-0833, 2021).", "The hyperfine field rests on the calculated magnetic order, leaves out its orbital and dipolar parts, which can be as large, and isn't given as a value. In our tests on two oxides, with parallel spins, it was 0.9 and 2.9 times the measured one.", "The isomer shift is against Ru metal, from the density at the nucleus by a straight line that is fitted to the measured shifts of 11 sites. Four of those are complex ions, which we calculated in salts of our own choice. We haven't compared this nucleus's calculated couplings with measured ones.", "Spin–orbit coupling is left out, which can move the gradients at and beside Pu and Pb. In our tests it moved some heavy elements' by next to nothing, and Bi's in Bi₂Se₃ by over half.", "The gradients are those of the magnetic state, whose order, uneven filling of the orbitals or slight distortion can give a site a gradient or an asymmetry that the structure's symmetry forbids.", "Where the asymmetry is near 1, the signs and Vzz's axis say little.", "The remaining notes are on the crystal's structure and ground state.", "A partly filled 5f shell has several states in r²SCAN, and a calculation can end in one that is up to 0.1 eV per atom above the lowest, with another gap and another ranking of the magnetic orders. In our tests, r²SCAN's volumes for metals with moments on plutonium ran from 6% too small to 10% too large.", "The ground state's moments on plutonium are the spins alone, without the orbital moments that spin–orbit coupling brings. The real moments on plutonium, and their order, may be quite different, and in many such metals they vanish.", "DFT can miss strong correlation in the 5f bands of plutonium, so the real states at the Fermi level may be quite different.", "r²SCAN can give a metal moments that are too large, or that the real one lacks, and can choose the wrong order."], "caution": "The crystal's structure or ground state is in some doubt; see the notes after the results.", "structure": {"cell": {"a": 3.318, "c": 8.736}, "sites": [["Pu", "2g", 0, 0, 0.2011], ["Ru", "1c", 0.5, 0.5, 0], ["Pb", "1d", 0.5, 0.5, 0.5]], "relaxed_in": "r²SCAN", "starting_structure": "a calculated one from the Open Quantum Materials Database"}, "values": {"sites": {"Ru": {"isomer_shift_mm_per_s": 0.09, "quadrupole_coupling_mm_per_s": 0.39, "Vzz_1e21_V_per_m2": 5.08, "asymmetry": 0.81, "Vzz_axis": "along c", "contact_hyperfine_field_T": null}}}, "ground_state": {"method": "r²SCAN", "program": "dft", "energy_above_hull_meV_per_atom": 46, "magnetic_order": "antiferromagnetic"}, "notes_on_the_results": {"notes": ["At Ru the calculation gives a contact hyperfine field of zero.", "By Löwdin's projections, Ru's d orbitals hold 7.27 electrons, and dxy + dx²−y² − (dxz + dyz)/2 − dz² is −0.05, with z along the axis of Vzz. These counts move charge from anions to cations, so they compare only between sites with like neighbours, and to about 0.03 electron. A positive imbalance makes Vzz more positive, but uneven p orbitals, which aren't counted, often outweigh it.", "The remaining notes are on the crystal's structure and ground state.", "In its magnetic order, a distortion strains the crystal by up to 1.4%, which is averaged out in the structure that is given."]}, "run_times": {"this_property": ["r²SCAN single point with electric field gradients, 2 runs (8 atoms, spin-polarised): 37 s (960 k-points) and 75 s (2,052 k-points) on 16 vCPUs (AMD EPYC).", "r²SCAN single point (8 atoms, 1,152 k-points, spin-polarised): 52 s on 16 vCPUs (AMD EPYC).", "Together these used 44 vCPU-minutes."]}}